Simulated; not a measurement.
{"formula": "CaMoO4", "space_group": "I4_1/amd", "property": "effective masses", "method": {"name": "r²SCAN without spin–orbit coupling or phonons, as the bare bands' conductivity masses, averaged over each edge's carriers at 300 K", "program": "The DFT code and BoltzTraP2 26.3.1", "known_error": "We have no test on bands as narrow as its holes', whose masses depend strongly on the functional, and whose real carriers often hop as small polarons, while in our tests the electrons' masses of 12 semiconductors were 8% off HSE06's."}, "notes": ["A carrier's mass is the harmonic mean over directions.", "The distance to the next band is the least at one k-point, among the states within 0.1 eV of the edge.", "The remaining notes are on the crystal's structure and ground state.", "In a wide-gap oxide of Ti, V, Nb, Ta, Mo or W, the gap in r²SCAN is typically 0 to 15% below the measured edge of absorption, by our tests."], "caution": "The crystal's structure or ground state is in some doubt; see the notes after the results.", "values": {"electron_mass_mₑ": 1.3, "electron_masses_by_direction_mₑ": {"in the ab plane": 1.3, "along c": 1.1}, "electron_density_of_states_mass_mₑ": 1.2, "effective_density_of_conduction_states_at_300_K_per_cm3": 3.4e+19, "conduction_bottom_at": "Γ", "distance_to_the_next_conduction_band_eV": 0.58, "hole_mass_mₑ": 6.0, "hole_masses_by_direction_mₑ": {"in the ab plane": 5.6, "along c": 6.9}, "hole_density_of_states_mass_mₑ": 9.8, "effective_density_of_valence_states_at_300_K_per_cm3": 7.7e+20, "valence_top_at": "Γ", "distance_to_the_next_valence_band_eV": 0.01}, "structure": {"origin_choice": 2, "cell": {"a": 7.358, "c": 6.599}, "sites": [["Ca", "4a", 0, 0.75, 0.125], ["Mo", "4b", 0, 0.25, 0.375], ["O", "16h", 0, 0.0615, 0.2095]], "relaxed_in": "r²SCAN", "starting_structure": "a guess, made by putting other elements into another crystal's structure, and relaxing or resizing it with learned potentials"}, "ground_state": {"method": "r²SCAN", "program": "dft", "energy_above_hull_meV_per_atom": 43, "magnetic_order": "none"}, "notes_on_the_results": {"notes": ["The remaining notes are on the crystal's structure and ground state.", "The crystal lies 43 meV per atom above another structure of this formula, a measured one (COD 1570754) in space group I4_1/a."]}, "run_times": {"this_property": ["r²SCAN single point with band energies (12 atoms, 45 k-points, bands at 40 k-points): 17 s on 4 vCPUs (AMD EPYC).", "r²SCAN single point with band energies, 4 runs (12 atoms, 45 k-points): from 7 s (bands at 149 k-points) to 19 s (bands at 320 k-points) on 16 vCPUs (AMD EPYC), summing to 50 s.", "BoltzTraP2, band interpolation and Boltzmann transport (12 atoms, 7 bands, 385 irreducible k-points): 6 s on 4 vCPUs (Intel Xeon).", "Together these used 15 vCPU-minutes."]}}